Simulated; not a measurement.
{"title": "On fluorinated anatase TiO₂(101), with 10.3 F per nm², one Ti atom takes 1 hfac in exchange for the surface's halide", "sort": "ligand exchange", "process": "A model of a step in thermal atomic layer etching. Materials and reagents are varied systematically, so this pair needn't be a known or workable etch.", "surface": "fluorinated anatase TiO₂(101), with 10.3 F per nm². The reacting atom is one of the top Ti atoms, chosen for its bonds to F. It starts with 4 O and 2 F as neighbours, of which 1 F is terminal.", "notation": "Each energy is that of its equation's right side less the left, so it's negative where energy is released. What isn't in square brackets is a gas. hfac is hexafluoroacetylacetonate.", "series": [{"series": "On fluorides and fluorinated surfaces, a metal atom takes 1 hfac in exchange for the surface's halide", "what_changes": "the surface", "here": "fluorinated anatase TiO₂(101), with 10.3 F per nm²"}, {"series": "On fluorinated anatase TiO₂(101), with 10.3 F per nm², one Ti atom takes 1 of an anionic ligand in exchange for the surface's halide", "what_changes": "the ligand", "here": "hfac"}, {"series": "On fluorinated anatase TiO₂(101), with 10.3 F per nm², one Ti atom takes one hfac after another", "what_changes": "their number", "here": 1}], "method": {"slab": "The slab was cut from the bulk crystal, with 4 corrugated layers, of which the lowest is held. Some of the top layer's O were each exchanged for two F, at places that were sought with the learned potential PET-MAD and ranked in r²SCAN+rVV10. Its back has the same ending, which is held too. For this record DFT relaxed all but the 42 held atoms of the slab's 156 (Ti₄₈O₈₄F₂₄), in a periodic cell of 11.33 by 10.25 Å at 90° (1.16 nm²) that is 35 Å high.", "dft": "Plane-wave PAW DFT in our DFT code, with a cutoff of 570 eV (around which the plane waves fade out), a 2×2 mesh of k-points shifted from Γ by 0.5 and 0.5 of a step, Gaussian smearing of 0.02 eV and a dipole correction. Each gas is one molecule in a box, at the same cutoff. Structures were converged on r²SCAN+rVV10's own forces, to 0.03 eV/Å unless a doubt says otherwise, by our optimiser, in which a learned potential only chooses the next point. Each energy is then a single point with a search for lower electronic states, magnetic ones included. The values in HSE06-D3(BJ), rev-vdW-DF2, RPBE and ωB97M-V are such single points on r²SCAN+rVV10's structures, and not those methods' own minima or saddles. RPBE has no dispersion term, so can put a state that dispersion binds, as it does a large adsorbed molecule, far too high.", "search": "Each changed surface was searched with the potential PET-MAD-S 1.6, learned from r²SCAN without spin, with D3(BJ) added, in 144 to 576 relaxations from random starts, short hot dynamics, ligands placed anew and hops of anions. Only forms in which every ligand is whole and bonded to the reacting atom, and no other metal atom has moved by over 1.6 Å, were counted. Those counts include a deeper search, from new starts and with more moves of anions, for the surface without its Ti atom and 4 F. The vacancy was also searched without the limit on moves, which found nothing over 0.1 eV below the given form. More starts were then made from these states' forms and their relatives' (with other ligands, or more or fewer, on this slab or a like one), and most were first relaxed and ranked with a second learned potential. Such a start led DFT to the given form of [the surface without its Ti atom and 4 F]. This record's counts and times leave out that ranking, and the starts that weren't kept. Molecules' shapes and spins were searched with the learned potential OrbMol-v2. DFT relaxed the lowest one or few of each, and its own lowest is given. A lower form may exist."}, "known_errors": ["This sort missed our check against the temperatures at which chlorosilanes and TiCl₄ begin to etch fluoride powders, which tests only an order. Over 17 cases, the energy of an atom's whole removal from one flat face in r²SCAN+rVV10 put 28 of 38 like pairs (74%) in the measured order, where the mark was 75% and chance gives 50%. Those cases rest on seven slabs, and no other ligand or sort of surface was tested.", "A search with twice the effort and another seed led DFT to a form of one of the changed surfaces over 0.1 eV lower in 11 of 46 repeated cases (by up to 1.33 eV). Those repeats were made without any deeper search. On halides, slabs with 1.5 to 2.1 times the atoms changed 12 cases' energies by 0.076 eV on average (2.1% of their mean size), and by at most 0.22. VASP, on the same structures and where it found the same total moments, changed 26 cases' energies by 0.035 eV on average (1.3% of their mean size), and by at most 0.18. A finer k-mesh changed 24 cases' energies by 0.007 eV on average (0.2% of their mean size), and by at most 0.08.", "With two or more ligands on the atom, one search alone can miss a far lower form. ", "Molecules and crystals passed our check of the changes between like cases, against measured or tabulated enthalpies, which include the vibrations that these energies lack. r²SCAN+rVV10's mean errors, with their shares of the enthalpies' mean size, were 0.17 eV (5%) for 19 sublimations of halides, 0.10 eV (9%) for 13 gaseous dimers and adducts, 0.31 eV (33%) for 9 gas reactions that each exchange two to four F for Cl (half of it from InF₃ alone) and 0.33 eV (35%) for 4 reactions that form gaseous acetylacetonates. In the first two groups its values mostly lie above the enthalpies. On r²SCAN+rVV10's structures the four shares were 4, 8, 50 and 52% in HSE06-D3(BJ); 11, 10, 39 and 46% in rev-vdW-DF2; 43, 42, 41 and 53% in RPBE; 4, 5, 35 and 24% in ωB97M-V.", "Energies are electronic ones, extrapolated to no smearing, with no zero-point, thermal or entropy terms and no spin–orbit coupling. They hold for this slab and coverage, and the slab's size wasn't varied for this case.", "These are differences between minima. No barrier was calculated, nor any decomposition of the ligands, and each gas is the one written molecule, though some would condense or form larger ones."], "values": [{"quantity": "energy to take up the last ligand from its acid", "definition": "[the starting surface] + Hhfac → [the surface with 1 hfac on its Ti atom and 1 F fewer] + HF", "eV": {"r²SCAN+rVV10": 0.13, "HSE06-D3(BJ)": 0.25, "rev-vdW-DF2": 0.32, "RPBE": 1.32, "ωB97M-V": 0.17}, "agreement": "The 4 methods with dispersion agree on the sign, and span 0.19 eV, or 146% of r²SCAN+rVV10's value. RPBE, without dispersion, has the same sign as r²SCAN+rVV10."}, {"quantity": "energy for the atom to leave with its ligands", "definition": "[the surface with 1 hfac on its Ti atom and 1 F fewer] → [the surface without its Ti atom and 4 F] + TiF₃(hfac)", "eV": {"r²SCAN+rVV10": 3.52, "HSE06-D3(BJ)": 3.45, "rev-vdW-DF2": 2.72, "RPBE": 0.27, "ωB97M-V": 3.46}, "agreement": "The 4 methods with dispersion agree on the sign, and span 0.80 eV, or 23% of r²SCAN+rVV10's value. RPBE, without dispersion, has the same sign as r²SCAN+rVV10."}, {"quantity": "energy for the atom to leave as its plain halide", "definition": "[the starting surface] → [the surface without its Ti atom and 4 F] + TiF₄", "eV": {"r²SCAN+rVV10": 3.5, "HSE06-D3(BJ)": 3.53, "rev-vdW-DF2": 2.78, "RPBE": 1.11, "ωB97M-V": 3.47}, "agreement": "The 4 methods with dispersion agree on the sign, and span 0.75 eV, or 21% of r²SCAN+rVV10's value. RPBE, without dispersion, has the same sign as r²SCAN+rVV10."}, {"quantity": "energy of the whole removal from this site", "definition": "[the starting surface] + Hhfac → [the surface without its Ti atom and 4 F] + TiF₃(hfac) + HF", "eV": {"r²SCAN+rVV10": 3.65, "HSE06-D3(BJ)": 3.71, "rev-vdW-DF2": 3.04, "RPBE": 1.59, "ωB97M-V": 3.64}, "agreement": "The 4 methods with dispersion agree on the sign, and span 0.67 eV, or 18% of r²SCAN+rVV10's value. RPBE, without dispersion, has the same sign as r²SCAN+rVV10."}], "notes": ["Around the vacancy, 1 of the surface's own O has changed site. That state's energy includes this, on which the methods can differ much."], "states": {"about": "All of these are r²SCAN+rVV10's, unless a key names another method. An atom's number is its place in the cell, and a bonded neighbour is any atom within about 1.3 times the sum of the covalent radii. A slab's gap and edges are those of the whole thin slab at its k-points, surface states and underside included, so they aren't the material's own. Those points omit Γ, so they can overstate even the slab's gap, and serve only to compare states. Where a molecule has no bound empty level, its LUMO is a state of its box. The dipole is the whole cell's, and is positive where its positive end is on top. Numbers differ from state to state. Positions are those of the reacting atom, its ligands and their bonded neighbours, or of the atoms around a vacancy, with the vacuum along +z.", "each": [{"state": "the starting surface", "formula": "Ti₄₈O₈₄F₂₄", "bonded_neighbours_Å": {"Ti144": "F156 1.75, F150 1.99, O138 1.93, O137 1.93, O131 1.97, O118 2.07"}, "bonds_that_tie_it_to_the_surface_Å": {"Ti144": [1.93, 1.93, 1.97, 1.99, 2.07]}, "bader_charges_e": {"Ti144": 2.42}, "gap_eV": {"r²SCAN+rVV10": 2.98, "HSE06-D3(BJ)": 4.13}, "band_edges_from_the_vacuum_eV": {"r²SCAN+rVV10": {"highest_filled": -9.61, "lowest_empty": -6.63}, "HSE06-D3(BJ)": {"highest_filled": -10.48, "lowest_empty": -6.35}}, "dipole_e_Å": -0.02, "positions_Å": "O118 7.54 7.32 17.61; O131 7.54 4.38 18.50; O137 9.43 5.88 19.04; O138 5.65 5.88 19.03; Ti144 7.54 6.17 19.33; F150 7.54 8.07 19.91; F156 7.54 5.75 21.02"}, {"state": "the surface with 1 hfac on its Ti atom and 1 F fewer", "formula": "Ti₄₈C₅HO₈₆F₂₉", "other_starts_relaxed_by_dft_lie_higher_by_eV": [0.0, 0.25, 0.25], "bonded_neighbours_Å": {"Ti144": "O137 1.88, O168 1.95, O138 2.06, O156 2.08, O131 2.08, O118 2.14, F150 1.98"}, "bonds_that_tie_it_to_the_surface_Å": {"Ti144": [1.88, 1.98, 2.06, 2.08, 2.14]}, "ligands'_bonds_to_metal_atoms_Å": ["hfac: O156–Ti144 2.08, O168–Ti144 1.95"], "rise_from_its_starting_place_Å": 0.19, "bader_charges_e": {"Ti144": 2.39, "O156": -1.15, "O168": -1.17, "sum over the ligands": -0.51}, "gap_eV": {"r²SCAN+rVV10": 2.28, "HSE06-D3(BJ)": 3.09}, "band_edges_from_the_vacuum_eV": {"r²SCAN+rVV10": {"highest_filled": -8.09, "lowest_empty": -5.81}, "HSE06-D3(BJ)": {"highest_filled": -8.62, "lowest_empty": -5.53}}, "dipole_e_Å": 0.51, "positions_Å": "O118 7.64 7.33 17.66; O131 7.58 4.44 18.49; O137 9.45 5.86 19.03; O138 5.70 5.93 19.02; Ti144 7.67 6.25 19.51; F150 7.04 8.10 19.86; O156 8.76 7.08 21.08; C157 9.01 6.71 22.25; C158 9.86 7.66 23.11; F159 10.70 6.96 23.88; F160 9.03 8.34 23.92; F161 10.54 8.52 22.38; C162 8.50 5.56 22.87; C163 7.59 4.81 22.17; C164 6.96 3.55 22.78; F165 7.29 3.43 24.07; F166 7.42 2.48 22.13; F167 5.64 3.59 22.68; O168 7.17 5.07 20.99; H169 8.79 5.30 23.87"}, {"state": "Hhfac", "formula": "C₅H₂O₂F₆", "bonded_neighbours_Å": {"H1": "O14 1.01"}, "bader_charges_e": {"H1": 0.65, "O14": -1.16}}, {"state": "HF", "formula": "HF", "bonded_neighbours_Å": {"H1": "F2 0.92"}, "bader_charges_e": {"H1": 0.72, "F2": -0.72}}, {"state": "the surface without its Ti atom and 4 F", "formula": "Ti₄₇O₈₄F₂₀", "other_starts_relaxed_by_dft_lie_higher_by_eV": [0.09, 0.11, 0.27], "bonded_neighbours_Å": {"F151": "Ti123 1.98, Ti141 2.00", "O138": "Ti121 1.79, Ti140 1.85", "O118": "Ti124 1.79, Ti108 1.86", "O131": "Ti123 1.77, Ti121 1.84", "Ti123": "O131 1.77, O111 1.88, O115 1.97, O130 2.08, F151 1.98, F147 1.98", "Ti124": "O114 1.78, O118 1.79, O129 1.93, O127 1.93, O135 2.14", "Ti140": "O120 1.80, O137 1.84, O138 1.85, O134 1.94, O128 2.07", "Ti141": "F148 1.76, F151 2.00, F144 2.04, O134 1.86, O130 1.89, O117 2.06"}, "gap_eV": {"r²SCAN+rVV10": 2.94, "HSE06-D3(BJ)": 4.1}, "dipole_e_Å": 0.5, "positions_Å": "O118 18.85 7.41 17.59; Ti123 9.31 3.95 18.30; Ti124 18.87 9.12 18.12; O131 7.54 3.99 18.49; O138 16.89 5.73 19.19; Ti140 15.12 6.24 19.05; Ti141 11.41 6.06 19.31; F151 9.44 5.80 19.01"}, {"state": "TiF₃(hfac)", "formula": "TiC₅HO₂F₉", "bonded_neighbours_Å": {"Ti1": "F2 1.75, F3 1.75, F4 1.76, O17 1.98, O5 2.07"}, "bader_charges_e": {"Ti1": 2.42, "F2": -0.6, "F3": -0.6, "F4": -0.6, "O5": -1.19, "O17": -1.19}, "homo_lumo_gap_eV": {"r²SCAN+rVV10": 3.56, "HSE06-D3(BJ)": 4.42}, "positions_Å": "Ti1 10.92 9.70 9.34; F2 11.28 9.91 11.04; F3 11.64 8.27 8.63; F4 11.98 10.93 8.66; O5 9.34 8.50 9.92; C6 8.10 8.53 9.71; C7 7.32 7.38 10.37; F8 7.48 7.42 11.69; F9 7.76 6.21 9.92; F10 6.01 7.47 10.10; C11 7.43 9.50 8.96; C12 8.17 10.51 8.39; C13 7.49 11.60 7.55; F14 6.16 11.42 7.49; F15 7.72 12.80 8.09; F16 7.97 11.59 6.31; O17 9.43 10.67 8.47; H18 6.36 9.46 8.83"}, {"state": "TiF₄", "formula": "TiF₄", "bonded_neighbours_Å": {"Ti1": "F4 1.75, F5 1.75, F3 1.75, F2 1.75"}, "bader_charges_e": {"Ti1": 2.42, "F5": -0.61}}]}, "run_times": ["r²SCAN+rVV10 relaxation in our DFT code, with the learned potential PET-MAD choosing the steps, 13 runs (151 to 169 atoms): 128 to 889 s each on 16 vCPUs (AMD EPYC, AMD EPYC 9755, Intel Xeon).", "r²SCAN+rVV10 single point in our DFT code, with a search for lower electronic states, 13 runs (151 to 169 atoms): 358 to 1,368 s each on 16 vCPUs (AMD EPYC, AMD EPYC 9755, Intel Xeon).", "search for low forms with the learned potential PET-MAD and D3(BJ), 5 runs (151 to 169 atoms): 2,985 to 4,584 s each on 16 vCPUs (AMD EPYC, Intel Xeon).", "search for low forms with the learned potential PET-MAD and D3(BJ) (156 atoms): 3,564 s on 32 vCPUs (AMD EPYC).", "rev-vdW-DF2 single point in our DFT code, with a search for lower electronic states, 4 runs (151 to 169 atoms): 239 to 424 s each on 16 vCPUs (AMD EPYC, AMD EPYC 9755, Intel Xeon).", "RPBE single point in our DFT code, with a search for lower electronic states, 4 runs (151 to 169 atoms): 280 to 375 s each on 16 vCPUs (AMD EPYC, AMD EPYC 9755).", "HSE06-D3(BJ) single point in our DFT code, with a search for lower electronic states, 2 runs (156 to 169 atoms): 48 to 50 s each on one H200.", "ωB97M-V single point in our DFT code, with a search for lower electronic states, 2 runs (156 to 169 atoms): 125 to 144 s each on one H200.", "search for a molecule's low forms with the learned potential OrbMol-v2, 4 runs (2 to 18 atoms): 13 to 149 s each on 8 vCPUs (AMD EPYC, Intel Xeon).", "r²SCAN+rVV10 relaxation of a molecule in our DFT code, with the learned potential OrbMol-v2 choosing the steps, 4 runs (2 to 18 atoms): 12 to 37 s each on 16 vCPUs (AMD EPYC).", "r²SCAN+rVV10 single point of a molecule in our DFT code, with a search for lower electronic states, 2 runs (15 to 18 atoms): 29 to 123 s each on 16 vCPUs (AMD EPYC, Intel Xeon).", "rev-vdW-DF2 single point of a molecule in our DFT code, with a search for lower electronic states, 2 runs (15 to 18 atoms): 20 to 37 s each on 16 vCPUs (AMD EPYC).", "RPBE single point of a molecule in our DFT code, with a search for lower electronic states, 2 runs (15 to 18 atoms): 13 to 24 s each on 16 vCPUs (AMD EPYC).", "HSE06-D3(BJ) single point of a molecule in our DFT code, with a search for lower electronic states, 3 runs (5 to 18 atoms): 11 to 19 s each on one H200.", "ωB97M-V single point of a molecule in our DFT code, with a search for lower electronic states, 3 runs (5 to 18 atoms): 10 to 22 s each on one H200.", "r²SCAN+rVV10 single point of a molecule in our DFT code, with a search for lower electronic states, 2 runs (2 to 5 atoms): 32 to 60 s each on 8 vCPUs (AMD EPYC).", "rev-vdW-DF2 single point of a molecule in our DFT code, with a search for lower electronic states, 2 runs (2 to 5 atoms): 18 to 32 s each on 8 vCPUs (AMD EPYC).", "RPBE single point of a molecule in our DFT code, with a search for lower electronic states, 2 runs (2 to 5 atoms): 9 to 19 s each on 8 vCPUs (AMD EPYC).", "HSE06-D3(BJ) single point of a molecule in our DFT code, with a search for lower electronic states (2 atoms): 19 s on 8 vCPUs (AMD EPYC).", "ωB97M-V single point of a molecule in our DFT code, with a search for lower electronic states (2 atoms): 66 s on 8 vCPUs (AMD EPYC).", "HSE06-D3(BJ) single point in our DFT code, with a search for lower electronic states, 2 runs (151 atoms): 55 s each on one H100.", "ωB97M-V single point in our DFT code, with a search for lower electronic states, 2 runs (151 atoms): 136 to 137 s each on one H100."]}